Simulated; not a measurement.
{"formula": "AuOsBr6", "space_group": "C2/m", "property": "effective masses", "method": {"name": "r²SCAN+rVV10 without spin–orbit coupling or phonons, as the bare bands' conductivity masses, averaged over each edge's carriers at 300 K", "program": "The DFT code and BoltzTraP2 26.3.1", "known_error": "We have no test on magnets, whose masses depend strongly on the functional."}, "notes": ["A carrier's mass is the harmonic mean over directions.", "The distance to the next band is the least at one k-point, among the states within 0.1 eV of the edge.", "The masses are averaged over magnetic domains.", "Spin–orbit coupling on its heavy atoms can change the masses markedly.", "The moments are held in their order, which a real crystal may have lost at 300 K. Another order, even of nearly the same energy, can halve or double a heavy mass.", "The magnetic cell is 4 times as large as the crystal's primitive cell. That folds the bands, so the next band can be the same one, brought from another wavevector.", "The remaining notes are on the crystal's structure and ground state.", "Without a U, the gap in r²SCAN+rVV10 of a compound with moments on an open d shell can be several times too narrow.", "The magnetic orders were compared without spin–orbit coupling, which is strong on Os, and can change which is lowest.", "r²SCAN+rVV10 can choose the wrong magnetic order, or give one to a crystal that really has none."], "caution": "Some of these results are doubtful; see the notes after them.", "values": {"electron_mass_mₑ": 2.1, "electron_masses_by_direction_mₑ": {"at 2° from [101]": 0.79, "along b": 6.7, "along [10−1]": 31}, "electron_density_of_states_mass_mₑ": 5.3, "effective_density_of_conduction_states_at_300_K_per_cm3": 3e+20, "distance_to_the_next_conduction_band_of_its_spin_eV": 0.0, "hole_mass_mₑ": 2.4, "hole_masses_by_direction_mₑ": {"at 9° from [101]": 1.3, "along b": 2.5, "at 8° from [10−1]": 10}, "hole_density_of_states_mass_mₑ": 3.6, "effective_density_of_valence_states_at_300_K_per_cm3": 1.7e+20, "distance_to_the_next_valence_band_of_its_spin_eV": 0.0}, "structure": {"cell": {"a": 6.825, "b": 10.77, "c": 6.763, "beta": 113.48}, "sites": [["Au", "2a", 0, 0, 0], ["Os", "2d", 0, 0.5, 0.5], ["Br", "4i", 0.2855, 0, 0.7127], ["Br", "8j", 0.2419, 0.3394, 0.7458]], "relaxed_in": "r²SCAN+rVV10", "starting_structure": "a calculated one from the Alexandria database"}, "ground_state": {"method": "r²SCAN+rVV10", "program": "dft", "energy_above_hull_meV_per_atom": 18, "magnetic_order": "antiferromagnetic"}, "notes_on_the_results": {"notes": ["The gap of these bands, 0.48 eV, is well under HSE06's, 1.27, so their edges may be other states than the real ones, or have other shapes.", "The remaining notes are on the crystal's structure and ground state.", "In its magnetic order, a distortion shifts atoms by up to 0.02 Å, which is averaged out in the structure that is given.", "The ground state's band edges weren't searched for again with spin–orbit coupling, so its gap with that may be too wide."]}, "run_times": {"this_property": ["r²SCAN+rVV10 single point with band energies, 10 runs (32 atoms, 72 k-points, spin-polarised): from 89 s (bands at 2 k-points) to 8.7 min (bands at 160 k-points) on 16 vCPUs, summing to 43 min.", "BoltzTraP2, band interpolation and Boltzmann transport (32 atoms, 22 bands, 541 irreducible k-points): 8 s on 4 vCPUs (AMD EPYC).", "Together these used 12 vCPU-hours."]}}